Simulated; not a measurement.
{"formula": "Rb2Sb3", "space_group": "Fmmm", "property": "Bader charges", "method": {"name": "r²SCAN+rVV10, with Bader's analysis of the density", "program": "our DFT code", "known_error": "In our tests on over 100 crystals, our DFT code's and VASP's mean charges of an element differed by 0.01 e in the median, and by about 0.3 e at most, in perchlorates, where our DFT code's match a calculation with all the electrons."}, "notes": ["A Bader charge is not an oxidation state: in a salt it's usually smaller, and in an alloy it also counts how the atoms share the space.", "Our own script averages the atoms' charges, and gives any maximum of the density on a bond between two like atoms of a non-metal or metalloid to those atoms.", "The values leave out spin–orbit coupling."], "caution": "The crystal's structure or ground state is in some doubt; see the notes after the results.", "values": {"mean_charges_e": {"Rb": 0.75, "Sb": -0.5}, "mean_basin_volumes_Å3": {"Rb": 31.2, "Sb": 48.3}}, "structure": {"cell": {"a": 9.246, "b": 11.065, "c": 16.239}, "sites": [["Rb", "8f", 0.25, 0.25, 0.25], ["Rb", "8h", 0, 0.2403, 0], ["Sb", "8i", 0, 0, 0.1706], ["Sb", "16n", 0.2373, 0, 0.4142]], "relaxed_in": "r²SCAN+rVV10", "starting_structure": "a calculated one, made by putting other elements into a structure from the Materials Project or the Crystallography Open Database and relaxing it with the learned potential PET-OMat"}, "ground_state": {"method": "r²SCAN+rVV10", "program": "our DFT code", "energy_above_hull_meV_per_atom": 13, "magnetic_order": "none"}, "notes_on_the_results": {"notes": ["The remaining notes are on the crystal's structure and ground state.", "In r²SCAN+rVV10, a gap as narrow as this crystal's is often half the real one, or less."]}, "run_times": {"this_property": ["Our DFT code, r²SCAN+rVV10 single point with Bader charges (10 atoms, 96 k-points): 44 s on 4 vCPUs (Intel Xeon)."]}}